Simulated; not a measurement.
{"formula": "Ba4Pd2O", "space_group": "I4/mmm", "property": "plasma frequency and Fermi velocity", "method": {"name": "r²SCAN", "program": "The DFT code and BoltzTraP2 26.3.1", "known_error": "In our tests on 28 metals, its plasma frequencies missed the measured ones by 13% in the median and were mostly too high, most of all in the magnets Fe and FeSn, at 1.7 and 2.6 times the measured."}, "notes": ["BoltzTraP2 interpolated the bands from 100 irreducible k-points. The sums over the Fermi surface are at 300 K, without spin–orbit coupling. The plasma frequency is Drude's, unscreened. All electrons are taken to have one mean free path λ, which isn't calculated. Correlations that make electrons heavier are left out."], "structure": {"cell": {"a": 5.21, "c": 16.55}, "sites": [["Ba", "4c", 0, 0.5, 0], ["Ba", "4e", 0, 0, 0.1783], ["Pd", "4e", 0, 0, 0.3676], ["O", "2a", 0, 0, 0]], "relaxed_in": "r²SCAN", "starting_structure": "a calculated one from the Alexandria database"}, "values": {"plasma_frequency_eV": 2.75, "rms_fermi_velocity_1e5_m_per_s": 3.81, "resistivity_times_mean_free_path_1e-16_ohm_m2": 26.8, "lowest_plasma_frequency_eV": 1.98, "highest_plasma_frequency_eV": 3.06, "resistivity_times_mean_free_path_along_best_axis_1e-16_ohm_m2": 22.8, "resistivity_times_mean_free_path_along_worst_axis_1e-16_ohm_m2": 41.2}, "ground_state": {"method": "r²SCAN", "program": "dft", "energy_above_hull_meV_per_atom": 79, "magnetic_order": "none"}, "notes_on_the_results": {"notes": ["The plasma frequency is 3.06 eV in the ab plane and 1.98 along c, with a root mean square of 2.75. On their own k-mesh, these sums have 0.64 states per eV and atom at the Fermi level.", "The resistivity times λ is 22.8 × 10⁻¹⁶ Ω m² in the ab plane and 41.2 along c, with a harmonic mean of 26.8."]}, "run_times": {"this_property": ["r²SCAN single point with band energies, 2 runs (7 atoms, 243 k-points): 12 s (bands at 46 k-points) and 15 s (bands at 100 k-points) on 4 vCPUs (AMD EPYC).", "r²SCAN single point with band energies (7 atoms, 243 k-points, bands at 320 k-points): 12 s on 16 vCPUs (AMD EPYC).", "BoltzTraP2, band interpolation and Boltzmann transport, 2 runs (7 atoms): 3 s (3 bands, 46 irreducible k-points) and 3 s (4 bands, 100 irreducible k-points) on 4 vCPUs (Intel Xeon).", "Together these used 5.4 vCPU-minutes."]}}